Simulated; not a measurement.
{"material": "amorphous SiO₂/largely crystalline HfO₂ with an oxide layer of Sr, at 3.6×10¹⁴ cations/cm²", "family": "thinner and thicker dipole layers between amorphous silica and largely crystalline hafnia", "design": {"dopant": "Sr", "codopant": null, "share": 50, "cations": 4}, "added_cations_1e14_per_cm2": {"Sr": 3.63}, "method": "Learned potentials made this structure. NEP89 quenched the two films, and PET-MAD relaxed them, and then, with every mass set to 25 u, melted the middle of the stack at 5000 K, held it at 3200 K for 4.5 ps, cooled it to 1400 K in 9 ps and then to 100 K, and relaxed it. r²SCAN at 500 eV (PAW, Γ point, dipole correction) then relaxed it for up to 12 steps, towards 0.12 eV/Å. Atoms tagged 0 stayed where the potentials put them, and those tagged 2 moved as one body. The undoped stacks' and crystalline oxides' values were calculated beforehand in the DFT code, with the same PAW files. A threshold shift is the vacuum step of a blank, which is the same stack with a layer of HfO₂, less this stack's. The blank's layer has as many cations as this one. What HSE06 adds to the blank is taken from a blank with eight. No cell was tested for whether bonds still join the silica to the hafnia.", "check_against_measurements": "At this dose the method failed its check. With La, Al and Y, mean shifts from the blank were 0.165 V off, where predicting no shift gives 0.166, though the three came out in the measured order. From the stack with no layer, which wasn't the check's zero, they were 0.05 V off. The measured values were interpolated or scaled from other doses, and the other elements and quantities are unchecked at this one. Measured with Sr alone, in other stacks: the most negative of five caps of unknown dose (Kirsch et al., Applied Physics Letters, 2008), whose shifts were 0.25 to 0.6 V in size (Sivasubramani et al., VLSI Symposium 2007).", "limits": "There is no silicon channel, gate metal or fixed charge, and the layer was put at the interface by hand. The potentials have no explicit long-range electrostatics. PET-MAD's energies favour large dipoles more than r²SCAN's do, so it probably exaggerates differences between layers. The slab's free faces can set its gap. The melt's height is fixed by an assumed volume for each oxide, which the added thickness mostly repeats.", "note": "This is one small glass. Its step scatters from glass to glass by 0.6 to 1.2 V, depending on the layer, so only the mean of many is a prediction. A state's shares are as the DFT code divides it among the atoms, and another division would give other shares.", "zero_of_the_shifts": "The blank only adds HfO₂ to HfO₂, which should shift nothing, yet its vacuum step lies 0.21 ± 0.05 V from that of the stack with no layer, for an unknown cause. So the zero of these shifts is unsure by about that much, and those from the blank were mostly more negative than the measured ones.", "threshold_shift_of_all_cells_V": {"mean": -0.639, "standard_error": 0.076, "cells": 128, "mean_from_the_stack_with_no_layer": -0.425}, "r2SCAN": {"vacuum_step_hafnia_less_silica_eV": -1.087, "slab_gap_eV": 3.531, "highest_filled_state_shares": {"Si": 0.0, "O": 0.94, "Hf": 0.06, "Sr": 0.0}, "lowest_empty_state_shares": {"Si": 0.0, "O": 0.45, "Hf": 0.55, "Sr": 0.01}, "threshold_shift_V": -1.082, "largest_force_left_eV_per_angstrom": 0.06, "dopants": {"Sr": {"effective_coordination_number": 5.63, "oxygen_bond_angstrom": 2.591, "share_of_its_oxygens_on_Si": 0.33, "share_of_its_oxygens_on_Hf": 0.89}}, "Si_O_Si_bridges": 44, "oxygens_on_one_Si": 9, "O_O_bonds": 0}, "structure_from_the_learned_potentials": {"cell_angstrom": [10.5, 10.5, 28.0], "elements": "Si Si O O Si O Si O Si Si O O O O O O Si O O Si O O Si O O O O O Si O O O O Si O O Si Si O O Si O Si Si O O Si Si O O O O O O Si O O O O O O O Si O O Si O Si Si O O Si O O O O O O Hf O Hf O O O Hf O O O O O O O Hf O O Hf O O O Hf O Hf Hf Hf Hf O Hf O Hf Hf O Hf O O O O O Hf O O Hf Hf O O Hf Hf O O O O O O O O O Hf Hf O O O Hf O Hf Hf O O O Sr Sr O Sr Sr", "tags": "01010000111000011101111001001111111001100001110001010110001110011110111022211112211121111122122211112122122121122121211221212111121112221121111211111111", "positions_angstrom": [[4.026, 0.804, 6.106], [8.687, 4.571, 10.149], [7.85, 9.579, 5.26], [7.998, 6.033, 9.965], [6.425, 9.243, 6.018], [7.815, 1.216, 8.474], [9.622, 6.257, 5.936], [5.628, 2.714, 8.754], [5.663, 8.418, 11.192], [2.912, 2.405, 10.764], [1.888, 2.611, 12.003], [0.784, 2.546, 5.416], [5.471, 4.987, 5.467], [0.204, 5.222, 5.235], [9.85, 6.064, 7.554], [6.093, 7.768, 9.744], [7.097, 2.383, 9.278], [2.165, 9.807, 9.482], [6.724, 6.075, 7.528], [6.6, 6.325, 9.159], [10.251, 4.625, 9.754], [3.555, 3.775, 10.165], [1.642, 6.456, 10.703], [9.876, 7.841, 5.589], [8.093, 5.905, 5.426], [6.855, 9.366, 11.829], [2.8, 4.302, 5.355], [1.184, 4.244, 7.428], [4.935, 6.861, 13.715], [6.953, 2.106, 10.84], [1.608, 6.169, 9.108], [2.148, 1.825, 9.456], [8.645, 2.725, 13.754], [4.693, 4.02, 9.046], [5.543, 5.224, 9.678], [3.598, 0.368, 7.64], [8.024, 10.09, 8.384], [2.768, 9.101, 10.826], [5.446, 7.172, 12.205], [4.524, 2.376, 5.95], [1.084, 0.961, 5.719], [5.212, 10.276, 5.634], [9.383, 9.387, 5.83], [8.349, 9.916, 11.494], [0.303, 7.284, 11.152], [4.191, 1.586, 11.381], [1.238, 4.073, 5.816], [2.177, 0.593, 8.429], [4.113, 4.438, 7.607], [6.411, 2.022, 13.182], [6.049, 7.687, 5.62], [4.358, 9.401, 11.063], [2.629, 0.649, 5.238], [8.458, 9.675, 9.89], [7.848, 2.4, 12.218], [6.734, 9.429, 7.62], [9.28, 9.691, 7.435], [1.032, 0.646, 7.306], [8.027, 3.659, 8.997], [1.812, 5.284, 11.758], [1.653, 9.385, 12.059], [10.432, 10.447, 5.137], [4.257, 4.004, 6.05], [8.716, 0.938, 12.047], [6.224, 6.421, 14.609], [0.396, 8.31, 12.416], [9.482, 9.131, 12.359], [0.467, 5.274, 8.448], [4.742, 1.745, 12.922], [4.302, 8.202, 14.356], [0.514, 7.55, 13.821], [6.55, 6.152, 5.933], [5.517, 9.844, 22.051], [7.983, 8.425, 20.708], [2.967, 9.968, 22.164], [1.054, 3.735, 14.521], [0.152, 5.585, 16.44], [0.093, 1.268, 20.08], [2.531, 4.22, 13.246], [10.49, 9.996, 22.207], [9.819, 1.421, 21.854], [4.31, 0.449, 13.752], [0.28, 8.207, 20.163], [6.839, 2.689, 16.816], [9.586, 4.759, 21.721], [2.511, 6.676, 18.441], [9.642, 3.043, 17.678], [8.3, 7.847, 16.206], [4.395, 1.154, 16.511], [0.255, 4.978, 20.062], [3.078, 6.625, 22.092], [8.007, 4.573, 20.537], [5.712, 1.662, 18.222], [0.582, 3.084, 22.001], [8.452, 6.451, 22.182], [6.738, 10.029, 20.481], [5.826, 8.692, 16.894], [1.203, 1.5, 16.408], [5.265, 5.246, 19.985], [0.97, 3.802, 16.599], [5.546, 1.369, 20.245], [4.076, 8.373, 18.221], [4.222, 8.307, 21.602], [1.912, 3.08, 20.475], [10.31, 1.008, 17.847], [2.735, 8.334, 20.188], [1.623, 10.031, 20.558], [2.79, 4.564, 16.622], [4.274, 1.121, 21.855], [2.847, 1.219, 17.828], [4.878, 6.4, 17.466], [9.644, 8.1, 21.759], [0.392, 6.511, 22.063], [6.918, 2.944, 19.268], [2.812, 4.872, 20.247], [8.496, 3.892, 11.629], [5.799, 1.811, 22.863], [3.765, 4.975, 18.31], [9.453, 9.711, 17.91], [8.669, 3.031, 22.563], [6.948, 6.399, 20.664], [8.024, 4.111, 18.145], [8.057, 0.941, 21.133], [4.11, 2.9, 18.492], [4.341, 5.008, 21.756], [6.688, 6.651, 16.561], [4.198, 10.354, 18.676], [5.442, 8.263, 19.892], [3.689, 5.807, 13.813], [3.498, 3.085, 21.926], [6.992, 0.037, 18.475], [7.637, 6.234, 18.59], [4.114, 3.09, 13.532], [5.57, 6.837, 22.039], [2.752, 1.216, 20.334], [1.705, 6.535, 20.494], [7.447, 1.883, 15.143], [6.65, 0.047, 15.251], [6.03, 4.364, 22.543], [3.151, 9.059, 16.577], [4.652, 9.892, 15.399], [8.942, 0.862, 16.033], [7.78, 9.692, 16.783], [6.859, 2.878, 21.623], [7.762, 4.985, 16.326], [2.874, 7.493, 10.767], [1.461, 10.37, 18.511], [0.35, 1.436, 13.659], [9.226, 5.732, 14.418], [1.603, 2.853, 18.469], [9.921, 7.299, 18.005], [2.259, 6.996, 15.518]]}, "structure_after_r2SCAN": {"cell_angstrom": [10.5, 10.5, 28.0], "elements": "Si Si O O Si O Si O Si Si O O O O O O Si O O Si O O Si O O O O O Si O O O O Si O O Si Si O O Si O Si Si O O Si Si O O O O O O Si O O O O O O O Si O O Si O Si Si O O Si O O O O O O Hf O Hf O O O Hf O O O O O O O Hf O O Hf O O O Hf O Hf Hf Hf Hf O Hf O Hf Hf O Hf O O O O O Hf O O Hf Hf O O Hf Hf O O O O O O O O O Hf Hf O O O Hf O Hf Hf O O O Sr Sr O Sr Sr", "tags": "01010000111000011101111001001111111001100001110001010110001110011110111022211112211121111122122211112122122121122121211221212111121112221121111211111111", "positions_angstrom": [[4.026, 0.804, 6.106], [8.677, 4.616, 10.088], [7.85, 9.579, 5.26], [8.009, 6.086, 9.928], [6.425, 9.243, 6.018], [7.815, 1.216, 8.474], [9.622, 6.257, 5.936], [5.628, 2.714, 8.754], [5.666, 8.484, 11.114], [2.918, 2.461, 10.719], [1.914, 2.659, 11.97], [0.784, 2.546, 5.416], [5.471, 4.987, 5.467], [0.204, 5.222, 5.235], [9.85, 6.064, 7.554], [6.101, 7.822, 9.675], [7.111, 2.408, 9.236], [2.135, 9.807, 9.458], [6.724, 6.075, 7.528], [6.599, 6.361, 9.142], [10.251, 4.625, 9.743], [3.531, 3.84, 10.122], [1.63, 6.519, 10.654], [9.876, 7.841, 5.589], [8.093, 5.905, 5.426], [6.844, 9.429, 11.784], [2.8, 4.302, 5.355], [1.184, 4.244, 7.428], [4.929, 6.942, 13.594], [6.99, 2.136, 10.794], [1.6, 6.207, 9.07], [2.155, 1.839, 9.434], [8.686, 2.848, 13.67], [4.713, 4.04, 9.039], [5.565, 5.243, 9.677], [3.598, 0.368, 7.64], [8.024, 10.09, 8.384], [2.775, 9.137, 10.796], [5.437, 7.212, 12.08], [4.524, 2.376, 5.95], [1.084, 0.961, 5.719], [5.212, 10.276, 5.634], [9.383, 9.387, 5.83], [8.346, 9.973, 11.478], [0.303, 7.375, 11.079], [4.238, 1.681, 11.288], [1.238, 4.073, 5.816], [2.177, 0.593, 8.429], [4.113, 4.438, 7.607], [6.427, 2.158, 13.105], [6.049, 7.687, 5.62], [4.362, 9.462, 10.982], [2.629, 0.649, 5.238], [8.484, 9.696, 9.884], [7.872, 2.476, 12.156], [6.734, 9.429, 7.62], [9.28, 9.691, 7.435], [1.032, 0.646, 7.306], [8.023, 3.698, 8.939], [1.746, 5.332, 11.698], [1.668, 9.445, 12.026], [10.432, 10.447, 5.137], [4.257, 4.004, 6.05], [8.714, 0.99, 12.039], [6.212, 6.474, 14.466], [0.4, 8.381, 12.356], [9.484, 9.192, 12.337], [0.467, 5.274, 8.448], [4.768, 1.873, 12.827], [4.35, 8.314, 14.217], [0.54, 7.61, 13.747], [6.55, 6.152, 5.933], [5.537, 10.021, 21.856], [8.003, 8.602, 20.513], [2.987, 10.145, 21.969], [1.0, 3.871, 14.394], [0.185, 5.732, 16.311], [0.109, 1.44, 19.886], [2.53, 4.313, 13.174], [10.51, 10.172, 22.012], [9.839, 1.598, 21.659], [4.308, 0.574, 13.629], [0.3, 8.375, 19.971], [6.866, 2.88, 16.661], [9.606, 4.935, 21.526], [2.546, 6.848, 18.241], [9.66, 3.189, 17.51], [8.33, 8.004, 16.028], [4.449, 1.296, 16.341], [0.26, 5.165, 19.853], [3.098, 6.802, 21.897], [8.027, 4.75, 20.342], [5.739, 1.844, 18.048], [0.602, 3.261, 21.806], [8.472, 6.628, 21.987], [6.758, 10.206, 20.286], [5.865, 8.835, 16.736], [1.232, 1.641, 16.219], [5.287, 5.41, 19.794], [0.983, 3.954, 16.462], [5.566, 1.546, 20.05], [4.113, 8.532, 18.045], [4.242, 8.484, 21.408], [1.932, 3.257, 20.28], [10.335, 1.149, 17.677], [2.755, 8.511, 19.993], [1.643, 10.208, 20.363], [2.804, 4.717, 16.437], [4.294, 1.298, 21.66], [2.881, 1.368, 17.629], [4.913, 6.536, 17.267], [9.664, 8.277, 21.564], [0.412, 6.688, 21.868], [6.947, 3.116, 19.092], [2.832, 5.049, 20.052], [8.469, 3.97, 11.57], [5.819, 1.988, 22.668], [3.795, 5.138, 18.118], [9.476, 9.859, 17.762], [8.689, 3.208, 22.368], [6.968, 6.576, 20.47], [8.062, 4.282, 17.984], [8.078, 1.118, 20.938], [4.126, 3.066, 18.303], [4.361, 5.185, 21.562], [6.737, 6.793, 16.376], [4.218, 10.512, 18.508], [5.469, 8.427, 19.705], [3.657, 5.926, 13.701], [3.518, 3.262, 21.731], [7.012, 0.212, 18.286], [7.646, 6.408, 18.401], [4.142, 3.218, 13.435], [5.59, 7.014, 21.844], [2.772, 1.393, 20.139], [1.725, 6.712, 20.299], [7.471, 2.023, 15.029], [6.694, 0.184, 15.087], [6.05, 4.541, 22.348], [3.182, 9.23, 16.413], [4.705, 10.014, 15.243], [8.987, 1.003, 15.882], [7.814, 9.832, 16.615], [6.879, 3.055, 21.428], [7.836, 5.142, 16.152], [2.878, 7.529, 10.753], [1.484, 10.531, 18.326], [0.377, 1.504, 13.646], [9.326, 5.701, 14.22], [1.622, 3.004, 18.283], [9.939, 7.452, 17.822], [2.287, 7.132, 15.421]]}, "run_times": ["melt and quench of 2 cells with the learned potential PET-MAD, 64 runs (152 atoms): 2,214 to 6,472 s each on 4 vCPUs (AMD EPYC, Intel Xeon).", "r²SCAN relaxation, 128 runs (152 atoms): 79 to 532 s each on 16 vCPUs (AMD EPYC, Intel Xeon).", "HSE06 single point, 4 runs (152 atoms): 392 to 471 s each on 16 vCPUs (AMD EPYC)."]}